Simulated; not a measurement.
{"formula": "Ba5Pd2Zn5", "space_group": "C2/m", "property": "plasma frequency and Fermi velocity", "method": {"name": "r²SCAN", "program": "The DFT code and BoltzTraP2 26.3.1", "known_error": "In our tests on 28 metals, its plasma frequencies missed the measured ones by 13% in the median and were mostly too high, most of all in the magnets Fe and FeSn, at 1.7 and 2.6 times the measured."}, "notes": ["BoltzTraP2 interpolated the bands from 1139 irreducible k-points. The sums over the Fermi surface are at 300 K, without spin–orbit coupling. The plasma frequency is Drude's, unscreened. All electrons are taken to have one mean free path λ, which isn't calculated. Correlations that make electrons heavier are left out."], "structure": {"cell": {"a": 17.592, "b": 4.396, "c": 12.813, "beta": 130.18}, "sites": [["Ba", "2a", 0, 0, 0], ["Ba", "4i", 0.3122, 0, 0.4229], ["Ba", "4i", 0.3871, 0, 0.194], ["Pd", "4i", 0.3834, 0, 0.7399], ["Zn", "2c", 0, 0, 0.5], ["Zn", "4i", 0.0752, 0, 0.3147], ["Zn", "4i", 0.2941, 0, 0.8408]], "relaxed_in": "r²SCAN", "starting_structure": "a calculated one from the Alexandria database"}, "values": {"plasma_frequency_eV": 2.84, "rms_fermi_velocity_1e5_m_per_s": 3.85, "resistivity_times_mean_free_path_1e-16_ohm_m2": 25.5, "lowest_plasma_frequency_eV": 2.61, "highest_plasma_frequency_eV": 2.99, "resistivity_times_mean_free_path_along_best_axis_1e-16_ohm_m2": 21.9, "resistivity_times_mean_free_path_along_worst_axis_1e-16_ohm_m2": 31.4}, "ground_state": {"method": "r²SCAN", "program": "dft", "energy_above_hull_meV_per_atom": 57, "magnetic_order": "none"}, "notes_on_the_results": {"notes": ["The plasma frequency is 2.99 eV along b, 2.92 at 15° from a and 2.61 at 15° from the normal to the ab plane, with a root mean square of 2.84. On their own k-mesh, these sums have 0.66 states per eV and atom at the Fermi level.", "The resistivity times λ is 21.9 × 10⁻¹⁶ Ω m² along b, 24.8 at 7° from a and 31.4 at 7° from the normal to the ab plane, with a harmonic mean of 25.5."]}, "run_times": {"this_property": ["r²SCAN single point with band energies, 7 runs (12 atoms, 120 k-points): from 14 s (bands at 62 k-points) to 60 s (bands at 1,139 k-points) on 16 vCPUs (AMD EPYC), summing to 3.5 min.", "BoltzTraP2, band interpolation and Boltzmann transport, 4 runs (12 atoms, 7 bands): from 3 s (62 irreducible k-points) to 9 s (1,139 irreducible k-points) on 4 vCPUs (AMD EPYC), summing to 21 s.", "Together these used 58 vCPU-minutes."]}}